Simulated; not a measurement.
{"formula": "ThReB4", "space_group": "Cmmm", "property": "electric field gradients and quadrupole couplings", "method": {"name": "r²SCAN", "program": "dft", "known_error": "In our tests on 74 crystals, 83 quadrupole couplings of various elements lay typically 10% from the measured ones, and within 25% four times in five, though small ones can be far off."}, "notes": ["The gradients are for atoms at rest. Vzz is the tensor's principal value of largest size. A coupling is the size of eQVzz/h, for the isotope's tabulated quadrupole moment Q (Stone, IAEA, INDC(NDS)-0833, 2021). A site's number counts its element's sites in the structure's order. The gradients are calculated with harder PAW data than usual, which can change the gradients at elements other than Re by about a tenth.", "Spin–orbit coupling is left out, which can move the gradients at and beside Th and Re. In our tests it moved some heavy elements' by next to nothing, and Bi's in Bi₂Se₃ by over half."], "caution": "Some of these results are doubtful; see the notes after them.", "values": {"sites": {"Th": {"Vzz_1e21_V_per_m2": 17.1, "asymmetry": 0.56, "isotope": "229Th", "quadrupole_coupling_size_MHz": 1288, "highest_NQR_line_MHz": 366}, "Re": {"Vzz_1e21_V_per_m2": -2.8, "asymmetry": 0.89, "Vzz_axis": "along a", "isotope": "187Re", "quadrupole_coupling_size_MHz": 131, "highest_NQR_line_MHz": 35.3}, "B1": {"Vzz_1e21_V_per_m2": 0.28, "asymmetry": 0.93, "isotope": "11B", "quadrupole_coupling_size_MHz": 0.278, "highest_NQR_line_MHz": 0.157}, "B2": {"Vzz_1e21_V_per_m2": 1.05, "asymmetry": 0.28, "isotope": "11B", "quadrupole_coupling_size_MHz": 1.03, "highest_NQR_line_MHz": 0.523}, "B3": {"Vzz_1e21_V_per_m2": -0.48, "asymmetry": 0.11, "isotope": "11B", "quadrupole_coupling_size_MHz": 0.47, "highest_NQR_line_MHz": 0.236}}}, "structure": {"cell": {"a": 7.479, "b": 9.57, "c": 3.739}, "sites": [["Th", "4i", 0, 0.1985, 0], ["Re", "4g", 0.3182, 0, 0], ["B", "4h", 0.1307, 0, 0.5], ["B", "4j", 0, 0.411, 0.5], ["B", "8q", 0.2186, 0.345, 0.5]], "relaxed_in": "r²SCAN", "starting_structure": "a calculated one from the Materials Project"}, "ground_state": {"method": "r²SCAN", "program": "dft", "energy_above_hull_meV_per_atom": 0, "magnetic_order": "none"}, "notes_on_the_results": {"notes": ["By Löwdin's projections, Re's d orbitals hold 5.79 electrons, and dxy + dx²−y² − (dxz + dyz)/2 − dz² is −0.04, with z along the axis of Vzz. These counts move charge from anions to cations, so they compare only between sites with like neighbours, and to about 0.03 electron. A positive imbalance makes Vzz more positive, but uneven p orbitals, which aren't counted, often outweigh it.", "At Th, B1, B2 and B3, a coarser mesh of k-points may change the gradient by up to a quarter, or by 0.04 × 10²¹ V/m² where it is small.", "Where the asymmetry is near 1, Vzz's sign and axis say little."]}, "run_times": {"this_property": ["r²SCAN single point with electric field gradients, 2 runs (12 atoms, 800 eV cutoff): 13 s (704 k-points) and 29 s (1,458 k-points) on 16 vCPUs (AMD EPYC).", "r²SCAN single point (12 atoms, 704 k-points): 6 s on 16 vCPUs (AMD EPYC).", "Together these used 13 vCPU-minutes."]}}